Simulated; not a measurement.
{"material": "amorphous SiO₂/largely crystalline HfO₂ with an oxide layer of 75% Lu and 25% P", "family": "dipole layers between amorphous silica and largely crystalline hafnia", "design": {"dopant": "Lu", "codopant": "P", "share": 25}, "added_cations_1e14_per_cm2": {"Lu": 5.44, "P": 1.81}, "method": "Learned potentials made this structure. NEP89 quenched the two films, and PET-MAD relaxed them, and then, with every mass set to 25 u, melted the middle of the stack at 5000 K, held it at 3200 K for 4.5 ps, cooled it to 1400 K in 9 ps and then to 100 K, and relaxed it. r²SCAN at 500 eV (PAW, Γ point, dipole correction) then relaxed it for up to 12 steps, towards 0.12 eV/Å. Atoms tagged 0 stayed where the potentials put them, and those tagged 2 moved as one body. The undoped stacks' and crystalline oxides' values were calculated beforehand in the DFT code, with the same PAW files. A threshold shift is the vacuum step of a blank, which is the same stack with a layer of HfO₂, less this stack's. In trials with P alone, no chain of bonds joined the silica to the hafnia in 3 of 16 cells. The shift of such a cell is that of two separate faces with the oxide between them, and not of a bonded gate stack.", "check_against_measurements": "This method missed its check: for six elements, differences between mean shifts were 0.32 V off, where 0.25 was allowed and predicting no change gives 0.44. That supports a large change's direction, and not its size. The other quantities are unchecked. No measured shift was compared for Lu. No measured shift was compared for P.", "limits": "There is no silicon channel, gate metal or fixed charge, and the layer was put at the interface by hand. The potentials have no explicit long-range electrostatics. PET-MAD's energies favour large dipoles more than r²SCAN's do, so it probably exaggerates differences between layers. The slab's free faces can set its gap. The melt's height is fixed by an assumed volume for each oxide, which the added thickness mostly repeats.", "note": "This is one small glass. Its step scatters from glass to glass by 0.6 to 1.2 V, depending on the layer, so only the mean of many is a prediction. A state's shares are as the DFT code divides it among the atoms, and another division would give other shares.", "zero_of_the_shifts": "The blank only adds HfO₂ to HfO₂, which should shift nothing, yet its vacuum step lies 0.26 ± 0.05 V from that of the stack with no layer, for an unknown cause. So the zero of these shifts is unsure by about that much, and those from the blank were mostly more negative than the measured ones.", "threshold_shift_of_all_cells_V": {"mean": -0.301, "standard_error": 0.088, "cells": 125, "mean_from_the_stack_with_no_layer": -0.046}, "r2SCAN": {"vacuum_step_hafnia_less_silica_eV": -3.331, "slab_gap_eV": 2.455, "highest_filled_state_shares": {"Si": 0.02, "O": 0.82, "Hf": 0.0, "P": 0.0, "Lu": 0.16}, "lowest_empty_state_shares": {"Si": 0.0, "O": 0.4, "Hf": 0.6, "P": 0.0, "Lu": 0.0}, "threshold_shift_V": 1.805, "largest_force_left_eV_per_angstrom": 0.074, "dopants": {"Lu": {"effective_coordination_number": 4.56, "oxygen_bond_angstrom": 2.179, "share_of_its_oxygens_on_Si": 0.32, "share_of_its_oxygens_on_Hf": 0.48}, "P": {"effective_coordination_number": 3.96, "oxygen_bond_angstrom": 1.537, "share_of_its_oxygens_on_Si": 0.12, "share_of_its_oxygens_on_Hf": 0.38}}, "Si_O_Si_bridges": 43, "oxygens_on_one_Si": 10, "O_O_bonds": 0}, "structure_from_the_learned_potentials": {"cell_angstrom": [10.5, 10.5, 30.0], "elements": "Si Si O O Si O Si O Si Si O O O O O O Si O O Si O O Si O O O O O Si O O O O Si O O Si Si O O Si O Si Si O O Si Si O O O O O O Si O O O O O O O Si O O Si O Si Si O O Si O O O Hf Hf O Hf Hf O Hf Hf O O O O O O Hf O O O O O O O O O Hf Hf O O O Hf Hf O O O Hf O O O O Hf O Hf O O Hf Hf O Hf Hf Hf Hf O O O O O Hf O Hf O O O O O Hf O O O Hf O O O P O O P O O O O O Lu O O O Lu O Lu Lu Lu Lu", "tags": "1010111100011110001000011011000000011001111000111010100111000110000100011122122211121221221112212221211211121222212111221211212111222211212111221111111111111111111111", "positions_angstrom": [[1.888, 5.652, 13.298], [3.743, 7.962, 6.488], [0.455, 9.646, 12.542], [6.683, 7.696, 8.383], [0.185, 8.019, 12.674], [1.356, 7.971, 9.725], [6.951, 9.864, 12.128], [2.713, 5.623, 9.554], [7.82, 4.75, 7.541], [2.595, 2.684, 7.817], [5.491, 1.182, 6.654], [3.627, 0.969, 13.744], [5.553, 5.695, 12.889], [6.148, 0.566, 13.009], [6.246, 9.881, 10.651], [7.615, 5.301, 9.059], [2.109, 6.927, 8.797], [10.08, 1.79, 8.653], [6.179, 6.863, 10.746], [6.416, 6.373, 9.267], [4.412, 10.348, 8.616], [3.906, 3.559, 8.136], [4.159, 0.345, 7.08], [8.481, 10.424, 12.068], [8.102, 5.949, 12.372], [9.396, 4.462, 7.377], [5.123, 3.011, 12.872], [4.412, 1.113, 11.077], [6.806, 7.455, 6.771], [1.114, 6.364, 7.665], [6.284, 1.548, 9.15], [2.072, 2.208, 9.253], [2.573, 7.153, 5.635], [4.028, 4.717, 9.257], [5.128, 5.672, 8.604], [0.02, 3.838, 10.342], [10.296, 8.392, 9.829], [6.64, 1.864, 7.585], [7.368, 5.939, 6.515], [3.094, 4.839, 12.583], [8.558, 4.328, 16.776], [1.601, 7.161, 12.725], [10.041, 0.074, 11.56], [9.496, 8.738, 6.843], [3.752, 9.564, 6.188], [1.523, 3.654, 7.144], [4.728, 1.398, 12.653], [0.492, 2.396, 9.881], [4.669, 4.23, 10.664], [0.493, 5.216, 5.448], [8.305, 3.052, 13.192], [6.892, 3.44, 7.308], [0.561, 4.825, 13.382], [9.544, 8.254, 8.404], [1.056, 6.641, 6.073], [9.885, 7.656, 11.238], [10.111, 9.958, 10.069], [0.198, 1.526, 11.293], [3.296, 7.754, 8.052], [2.926, 1.389, 6.926], [8.011, 1.134, 7.188], [9.232, 5.697, 16.346], [4.635, 4.49, 12.268], [10.473, 7.84, 5.89], [5.292, 7.533, 6.155], [9.605, 1.288, 7.159], [10.063, 10.273, 6.778], [5.306, 0.454, 9.86], [0.107, 3.94, 6.44], [7.954, 8.522, 6.301], [10.096, 2.412, 6.051], [6.741, 6.717, 12.262], [3.373, 2.538, 20.356], [0.256, 1.095, 18.487], [1.929, 4.013, 22.735], [8.648, 0.511, 24.117], [3.405, 1.231, 15.741], [4.647, 7.517, 22.542], [3.402, 0.514, 24.127], [6.063, 2.263, 23.017], [5.768, 4.238, 18.77], [10.161, 1.092, 16.471], [1.963, 2.26, 18.933], [9.899, 4.016, 22.531], [0.648, 2.309, 20.873], [9.898, 0.514, 22.535], [4.698, 2.267, 24.493], [5.189, 9.244, 20.892], [4.648, 0.517, 22.539], [0.815, 5.764, 23.017], [3.305, 2.597, 17.524], [5.724, 7.26, 18.724], [10.489, 9.63, 16.731], [9.897, 7.515, 22.532], [1.928, 7.516, 22.737], [5.429, 0.309, 18.811], [9.946, 2.266, 24.491], [7.506, 9.265, 24.541], [7.505, 5.76, 24.546], [7.198, 1.146, 19.386], [6.063, 9.264, 23.019], [3.087, 7.85, 19.062], [6.015, 10.386, 16.031], [2.255, 2.264, 24.552], [9.806, 7.439, 20.374], [10.024, 0.595, 20.43], [0.955, 4.096, 18.897], [2.256, 9.264, 24.552], [0.334, 9.26, 20.795], [3.4, 7.514, 24.129], [7.177, 0.514, 22.725], [4.648, 4.021, 22.541], [1.928, 0.514, 22.739], [2.542, 0.28, 19.501], [0.815, 2.263, 23.02], [8.697, 2.327, 20.119], [7.258, 5.9, 19.259], [5.92, 5.787, 20.903], [9.947, 9.26, 24.491], [8.652, 7.51, 24.118], [9.833, 4.022, 20.268], [7.504, 2.261, 24.54], [4.289, 0.546, 20.422], [4.572, 7.397, 20.341], [0.814, 9.263, 23.02], [1.878, 5.986, 19.022], [7.178, 4.014, 22.727], [6.785, 8.341, 12.739], [8.55, 4.447, 18.47], [9.235, 2.909, 16.352], [7.174, 7.512, 22.733], [3.4, 4.013, 24.128], [9.946, 5.761, 24.488], [8.651, 4.011, 24.116], [0.672, 5.827, 20.803], [8.231, 10.261, 20.188], [4.697, 5.764, 24.503], [5.875, 2.109, 20.804], [2.254, 5.764, 24.548], [4.744, 3.985, 20.447], [0.501, 7.406, 18.748], [8.635, 5.61, 20.737], [4.699, 9.266, 24.498], [6.06, 5.761, 23.024], [7.009, 4.145, 16.219], [3.021, 5.516, 17.236], [5.006, 2.467, 15.558], [7.515, 10.242, 16.266], [8.338, 7.531, 19.104], [9.885, 7.763, 14.022], [2.879, 6.621, 16.103], [1.685, 7.503, 16.443], [4.221, 7.334, 16.053], [7.8, 8.76, 16.427], [2.628, 5.82, 14.822], [3.332, 10.026, 16.826], [9.754, 7.681, 16.033], [8.361, 0.505, 15.207], [7.935, 0.592, 17.542], [3.424, 5.528, 20.247], [7.138, 2.428, 14.616], [1.426, 1.546, 15.843], [4.882, 4.059, 16.838], [1.66, 9.276, 18.048], [5.068, 8.888, 17.305], [9.454, 4.37, 12.153]]}, "structure_after_r2SCAN": {"cell_angstrom": [10.5, 10.5, 30.0], "elements": "Si Si O O Si O Si O Si Si O O O O O O Si O O Si O O Si O O O O O Si O O O O Si O O Si Si O O Si O Si Si O O Si Si O O O O O O Si O O O O O O O Si O O Si O Si Si O O Si O O O Hf Hf O Hf Hf O Hf Hf O O O O O O Hf O O O O O O O O O Hf Hf O O O Hf Hf O O O Hf O O O O Hf O Hf O O Hf Hf O Hf Hf Hf Hf O O O O O Hf O Hf O O O O O Hf O O O Hf O O O P O O P O O O O O Lu O O O Lu O Lu Lu Lu Lu", "tags": "1010111100011110001000011011000000011001111000111010100111000110000100011122122211121221221112212221211211121222212111221211212111222211212111221111111111111111111111", "positions_angstrom": [[1.85, 5.602, 13.192], [3.743, 7.962, 6.488], [0.463, 9.632, 12.503], [6.683, 7.696, 8.383], [0.184, 8.008, 12.622], [1.363, 7.976, 9.73], [6.948, 9.856, 12.086], [2.718, 5.627, 9.568], [7.82, 4.75, 7.541], [2.595, 2.684, 7.817], [5.491, 1.182, 6.654], [3.59, 0.926, 13.634], [5.48, 5.699, 12.879], [6.145, 0.593, 12.94], [6.247, 9.866, 10.62], [7.615, 5.301, 9.059], [2.109, 6.927, 8.797], [10.08, 1.79, 8.653], [6.173, 6.858, 10.75], [6.416, 6.373, 9.267], [4.412, 10.348, 8.616], [3.906, 3.559, 8.136], [4.159, 0.345, 7.08], [8.481, 10.396, 12.046], [8.047, 5.975, 12.448], [9.396, 4.462, 7.377], [5.109, 2.997, 12.836], [4.396, 1.108, 11.019], [6.806, 7.455, 6.771], [1.114, 6.364, 7.665], [6.284, 1.548, 9.15], [2.072, 2.208, 9.253], [2.573, 7.153, 5.635], [4.028, 4.717, 9.257], [5.128, 5.672, 8.604], [0.053, 3.858, 10.287], [10.303, 8.39, 9.81], [6.64, 1.864, 7.585], [7.368, 5.939, 6.515], [3.048, 4.767, 12.493], [8.484, 4.271, 16.585], [1.59, 7.129, 12.672], [10.042, 0.076, 11.531], [9.496, 8.738, 6.843], [3.752, 9.564, 6.188], [1.523, 3.654, 7.144], [4.708, 1.387, 12.575], [0.502, 2.397, 9.862], [4.702, 4.205, 10.638], [0.493, 5.216, 5.448], [8.307, 3.014, 13.023], [6.892, 3.44, 7.308], [0.518, 4.791, 13.319], [9.544, 8.254, 8.404], [1.056, 6.641, 6.073], [9.87, 7.634, 11.208], [10.108, 9.953, 10.053], [0.196, 1.529, 11.277], [3.296, 7.754, 8.052], [2.926, 1.389, 6.926], [8.011, 1.134, 7.188], [9.172, 5.646, 16.21], [4.609, 4.478, 12.222], [10.473, 7.84, 5.89], [5.292, 7.533, 6.155], [9.605, 1.288, 7.159], [10.063, 10.273, 6.778], [5.314, 0.444, 9.83], [0.107, 3.94, 6.44], [7.954, 8.522, 6.301], [10.096, 2.412, 6.051], [6.689, 6.73, 12.274], [3.238, 2.477, 20.139], [0.117, 1.091, 18.286], [1.778, 3.952, 22.493], [8.498, 0.451, 23.875], [3.394, 1.178, 15.605], [4.497, 7.457, 22.3], [3.251, 0.454, 23.884], [5.912, 2.203, 22.774], [5.662, 4.183, 18.552], [10.097, 1.049, 16.25], [1.852, 2.214, 18.685], [9.749, 3.956, 22.289], [0.521, 2.255, 20.652], [9.748, 0.454, 22.293], [4.547, 2.207, 24.251], [5.063, 9.183, 20.665], [4.497, 0.457, 22.297], [0.665, 5.704, 22.775], [3.256, 2.606, 17.364], [5.583, 7.201, 18.502], [10.396, 9.601, 16.607], [9.746, 7.455, 22.29], [1.778, 7.456, 22.495], [5.35, 0.236, 18.573], [9.796, 2.206, 24.249], [7.356, 9.204, 24.299], [7.355, 5.699, 24.304], [7.087, 1.158, 19.108], [5.912, 9.204, 22.777], [2.884, 7.785, 18.962], [5.967, 10.403, 15.732], [2.105, 2.204, 24.31], [9.67, 7.398, 20.112], [9.888, 0.552, 20.178], [0.832, 4.037, 18.687], [2.106, 9.204, 24.309], [0.192, 9.208, 20.559], [3.25, 7.454, 23.886], [7.027, 0.453, 22.483], [4.497, 3.961, 22.299], [1.777, 0.454, 22.496], [2.444, 0.236, 19.248], [0.664, 2.203, 22.778], [8.562, 2.287, 19.953], [7.134, 5.834, 19.04], [5.793, 5.722, 20.674], [9.796, 9.2, 24.249], [8.501, 7.45, 23.876], [9.706, 3.962, 20.033], [7.354, 2.201, 24.298], [4.19, 0.492, 20.166], [4.434, 7.332, 20.107], [0.664, 9.203, 22.778], [1.739, 5.926, 18.826], [7.028, 3.954, 22.484], [6.727, 8.36, 12.748], [8.433, 4.364, 18.28], [9.178, 2.863, 16.183], [7.024, 7.452, 22.491], [3.25, 3.953, 23.886], [9.796, 5.701, 24.246], [8.5, 3.951, 23.874], [0.535, 5.787, 20.584], [8.095, 10.241, 19.882], [4.547, 5.704, 24.261], [5.745, 2.049, 20.562], [2.104, 5.704, 24.306], [4.602, 3.92, 20.203], [0.336, 7.32, 18.471], [8.506, 5.571, 20.506], [4.549, 9.206, 24.255], [5.91, 5.701, 22.782], [6.944, 4.132, 16.023], [2.926, 5.507, 17.105], [4.956, 2.428, 15.436], [7.452, 10.244, 16.016], [8.186, 7.485, 18.868], [9.876, 7.762, 13.966], [2.841, 6.586, 15.947], [1.668, 7.508, 16.234], [4.204, 7.254, 15.904], [7.658, 8.756, 16.284], [2.618, 5.733, 14.706], [3.345, 9.941, 16.643], [9.672, 7.645, 15.958], [8.358, 0.425, 14.967], [7.834, 0.627, 17.275], [3.294, 5.451, 20.033], [7.074, 2.399, 14.377], [1.408, 1.479, 15.767], [4.803, 4.077, 16.598], [1.633, 9.224, 17.816], [5.135, 8.845, 17.038], [9.416, 4.416, 12.026]]}, "run_times": ["melt and quench of 2 cells with the learned potential PET-MAD, 64 runs (166 atoms): 4,031 to 7,036 s each on 4 vCPUs (AMD EPYC).", "r²SCAN relaxation, 126 runs (166 atoms): 109 to 1,159 s each on 16 vCPUs (AMD EPYC, Intel Xeon).", "HSE06 single point, 4 runs (166 atoms): 487 to 1,197 s each on 16 vCPUs (AMD EPYC, Intel Xeon)."]}